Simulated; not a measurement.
{"formula": "CuNiAlF6", "space_group": "P-31c", "property": "refractive index and optical absorption", "method": {"name": "r²SCAN+U by independent particles, moved to HSE06's gap, without excitons, local fields, phonons or spin–orbit coupling", "program": "dft", "known_error": "We have no test on magnets, and in our tests on 54 other crystals with direct gaps over 1.2 eV, it missed the refractive index measured below the gap by 3% on average."}, "notes": ["The onsets share the error of HSE06's gap. In our tests on 44 magnetic insulators of 3d metals, HSE06 missed the measured gap, mostly an edge of absorption, by 0.7 eV on average, and was usually too wide.", "The remaining notes are on the crystal's structure and ground state.", "In our tests on five chlorides and bromides, the gap in r²SCAN with a U was up to 1.5 eV too narrow. We have tested no fluoride, whose gap may be several eV too narrow.", "r²SCAN+U can choose the wrong magnetic order, or give one to a crystal that really has none."], "caution": "Some of these results are doubtful; see the notes after them.", "values": {"refractive_index_at_long_wavelengths": 1.54, "electronic_permittivity": 2.37, "refractive_index_at_589_nm": 1.59, "refractive_index_at_589_nm_by_polarisation": {"across c": 1.59, "along c": 1.58}, "birefringence_at_long_wavelengths": 0.014, "birefringence_at_589_nm": 0.011, "abbe_number": 8.5, "onset_of_direct_absorption_at_1_per_μm_eV": 3.05, "onset_above_band_gap_eV": 0.01, "onset_of_direct_absorption_at_10_per_μm_eV": 3.06, "direct_absorption_at_589_nm_per_μm": 0, "efficiency_of_an_ideal_solar_cell_0.5_μm_thick_by_direct_absorption_percent": 3.3}, "structure": {"cell": {"a": 5.07, "c": 9.211}, "sites": [["Cu", "2b", 0, 0, 0], ["Ni", "2c", "1/3", "2/3", 0.25], ["Al", "2d", "2/3", "1/3", 0.25], ["F", "12i", 0.0292, 0.3767, 0.6402]], "relaxed_in": "r²SCAN+U (U = 2.4 eV on Ni)", "starting_structure": "a calculated one from the Alexandria database"}, "ground_state": {"method": "r²SCAN+U", "program": "dft", "energy_above_hull_meV_per_atom": 138, "magnetic_order": "antiferromagnetic", "kind_of_order_is_decided_in_this_method": false}, "notes_on_the_results": {"notes": ["Every transition is moved up by 2.01 eV, which makes the least direct gap 3.05 eV, as in HSE06. That is also its band gap, to within 0.02 eV.", "The transition across r²SCAN+U's least direct gap, at M, is forbidden or nearly so: its Kane energy 2|p|²/m is under 0.01 eV. No transition at that point up to 3.0 eV higher has a mean Kane energy of 1 eV. But absorption is strong just above that gap, so the transition across the least direct gap doesn't describe the edge.", "Up to 10 eV, the mean ε₂, smoothed by 0.1 eV, has peaks of 2.2 at 3.1 eV, 0.84 at 3.6 eV, 0.25 at 7.5 eV and 1.8 at 9.8 eV.", "Sunlight (AM1.5G) offers 1.7 mA/cm² above the band gap of 3.03 eV, of which a film 500 nm thick on a mirror, with no reflection at its front, absorbs 1.3. With only the radiative loss of a perfect absorber with that gap, a film's efficiency would be 3.3%. That is as uncertain as the absorption near the edge.", "The shift exceeds the gap that it corrects, so the strength of the absorption near the edge is uncertain. Where that absorption is strong, the index is uncertain too, even at long wavelengths. In a magnet one shift for all transitions is crude, and those within an ion's own shell, which colour many such crystals, are missing.", "The remaining notes are on the crystal's structure and ground state.", "The magnetic order is undecided, since the lowest states are too close to rank with confidence."]}, "run_times": {"this_property": ["HSE06 single point with band energies (18 atoms, 48 k-points, bands at 4 k-points, spin-polarised): 93 s on 16 vCPUs (AMD EPYC).", "r²SCAN+U single point with independent-particle optics (18 atoms, 256 k-points, 140 bands, k·p interpolation between the k-points, spin-polarised): 47 s on 16 vCPUs (AMD EPYC).", "r²SCAN+U single point with independent-particle optics (18 atoms, 256 k-points, 1 k-point for the optics, 33 empty bands, spin-polarised): 39 s on 16 vCPUs (AMD EPYC).", "Together these used 48 vCPU-minutes."]}}